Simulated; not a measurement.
{"formula": "Mn2Ti3Sb(PO4)6", "space_group": "R3", "property": "relaxed structure and formation energy", "method": {"name": "r²SCAN+U (U = 1.7 eV on Mn and 1.4 eV on Ti)", "program": "dft", "known_error": "On oxides and halides with a U in our tests, it missed measured formation enthalpies by 0.03 eV per atom and volumes by 1% on average. Its competing phases and elements may have used any of our builds. Put on one zero, their energies agreed within 0.13 meV per atom in nine of ten, but about one magnetic run in fifty ended in another state."}, "notes": ["DFT took every step of the relaxation. No distortion of lower symmetry was looked for, except any that an order of spins or orbitals brings, so the crystal may be unstable against one.", "The values with spin–orbit coupling rest on a further run, with no atom moved and the spins started along c. All the others leave it out.", "The hull is built from a list of measured and predicted phases of these elements, in the same method. Most of those were relaxed by a learned potential and then loosely by DFT, which in a few left the potential's cell as it was.", "The energies of the metals with a U, and of O₂, F₂ and Cl₂, each have a shift that is fitted to measured formation enthalpies.", "A label such as Mn1 counts that element's sites, in the structure's order.", "The formation energy is relative to Mn's fitted energy, Ti's fitted energy, rhombohedral Sb, black P (measured enthalpies usually start from red P or else from white P, which lies higher) and O₂'s fitted energy.", "In our tests on oxides, the gap in r²SCAN with a U missed measured ones by 0.5 eV on average, and was about as often too wide as too narrow.", "r²SCAN+U can choose the wrong magnetic order, or give one to a crystal that really has none."], "caution": "Some of these results are doubtful; see the notes after them.", "values": {"formation_energy_eV_per_atom": -2.597, "energy_above_hull_meV_per_atom": 46, "band_gap_eV": 1.03, "gap_is_direct": true, "least_direct_gap_eV": 1.03, "density_g_per_cm3": 3.46, "volume_Å3_per_atom": 12.61, "magnetic_order": "ferrimagnetic", "kind_of_order_is_decided_in_this_method": false, "net_moment_μB_per_formula_unit": 1.0, "formation_energy_with_spin_orbit_eV_per_atom": -2.596, "band_gap_with_spin_orbit_eV": 1.03, "dimensions_of_bonding": 3, "is_polar": true, "nearest_neighbours_Å": {"P–O": 1.51, "Ti–O": 1.87, "Mn–O": 2.17, "Sb–O": 2.22}, "neighbours": {"Mn1": "6 O (3 at 2.17 and 3 at 2.23 Å) [MnO₆ octahedron, angles 75 to 105°]", "Mn2": "6 O (3 at 2.27 and 3 at 2.30 Å)", "Ti1": "6 O (3 at 2.03 and 3 at 2.10 Å) [TiO₆ octahedron, angles 79 to 103°]", "Ti2": "6 O (3 at 1.87 and 3 at 1.99 Å) [TiO₆ octahedron, angles 79 to 99°]", "Ti3": "6 O (3 at 1.88 and 3 at 2.07 Å) [TiO₆ octahedron, uneven bonds, angles 77 to 98°]", "Sb": "6 O (3 at 2.22 and 3 at 2.26 Å)", "P1 and P2": "4 O at 1.51 to 1.56 Å", "O1, O4 and O6": "1 P at 1.51 to 1.56 Å and 1 Ti at 1.87 to 2.03 Å (P–O–Ti 146 to 166°)", "O2, O7 and O8": "1 P at 1.53 to 1.55 Å, 1 Ti at 1.99 to 2.10 Å and 1 Mn at 2.17 to 2.30 Å", "O3": "1 P at 1.55 Å, 1 Sb at 2.22 Å and 1 Mn at 2.23 Å", "O5": "1 P at 1.51 Å and 1 Sb at 2.26 Å (P–O–Sb 123°)"}, "shortest_distances_of_other_pairs_Å": {"Mn–Ti": 2.95, "Mn–Sb": 3.15, "Ti–Sb": 3.98}, "lowest_mixture_of_other_formulas": [{"formula": "MnTi4(PO4)6", "space_group": "R-3", "share_of_atoms": 0.648, "formation_energy_eV_per_atom": -2.8, "structure_is_from": "the Materials Project"}, {"formula": "Mn2P2O7", "space_group": "C2/m", "share_of_atoms": 0.204, "formation_energy_eV_per_atom": -2.459}, {"formula": "SbPO4", "space_group": "P2_1/m", "share_of_atoms": 0.111, "formation_energy_eV_per_atom": -2.124, "structure_is_from": "the Materials Project"}, {"formula": "TiO2", "space_group": "I4_1/amd", "share_of_atoms": 0.028, "formation_energy_eV_per_atom": -3.301, "structure_is_from": "the Materials Project"}, {"formula": "Sb", "share_of_atoms": 0.009}], "energy_above_that_mixture_meV_per_atom": 46}, "structure": {"cell": {"a": 8.733, "c": 20.617}, "sites": [["Mn", "3a", 0, 0, 0.0018], ["Mn", "3a", 0, 0, 0.503], ["Ti", "3a", 0, 0, 0.1448], ["Ti", "3a", 0, 0, 0.3512], ["Ti", "3a", 0, 0, 0.6561], ["Sb", "3a", 0, 0, 0.849], ["P", "9b", -0.0055, 0.3094, 0.756], ["P", "9b", 0.0061, 0.7043, 0.2499], ["O", "9b", -0.0181, 0.1737, 0.7042], ["O", "9b", -0.0097, 0.1616, 0.4167], ["O", "9b", 0.0198, 0.8312, 0.925], ["O", "9b", 0.0123, 0.8183, 0.3076], ["O", "9b", 0.09, 0.4058, 0.4911], ["O", "9b", 0.118, 0.6543, 0.8537], ["O", "9b", 0.1679, 0.4814, 0.7424], ["O", "9b", 0.1681, 0.6768, 0.2529]], "relaxed_in": "r²SCAN+U (U = 1.7 eV on Mn and 1.4 eV on Ti)", "before_relaxation": {"source": "a calculated one from the Materials Project", "space_group": "R3", "cell": {"a": 8.787, "c": 21.453}, "sites": [["Mn", "3a", 0, 0, 0], ["Mn", "3a", 0, 0, 0.4986], ["Ti", "3a", 0, 0, 0.1454], ["Ti", "3a", 0, 0, 0.3524], ["Ti", "3a", 0, 0, 0.6458], ["Sb", "3a", 0, 0, 0.8517], ["P", "9b", 0.0005, 0.3045, 0.7471], ["P", "9b", 0.0094, 0.715, 0.251], ["O", "9b", 0.0009, 0.1923, 0.6912], ["O", "9b", 0.0058, 0.1746, 0.4155], ["O", "9b", 0.0221, 0.8218, 0.9296], ["O", "9b", 0.0266, 0.8299, 0.3078], ["O", "9b", 0.1145, 0.4438, 0.4762], ["O", "9b", 0.1416, 0.6682, 0.8575], ["O", "9b", 0.1674, 0.4893, 0.7424], ["O", "9b", 0.1756, 0.6945, 0.2448]]}}, "notes_on_the_results": {"notes": ["The crystal's relaxation moved far from the starting structure.", "Through its 6 O, Mn1 shares faces with 1 Ti and 1 Sb, and corners with 6 P. Through its 6 O, Mn2 shares faces with 2 Ti, and corners with 6 P. Through its 6 O, each Ti shares a face with 1 Mn, and corners with 6 P. Through its 6 O, Sb shares a face with 1 Mn, and corners with 6 P. Through its 4 O, each P shares corners with 2 Mn, 3 Ti and 1 Sb.", "Started from a learned potential's guess instead, DFT ends with 3 of the 36 atoms over 0.15 Å from the places that are given, by up to 0.19 Å for O. That is 104 meV higher for all 36 atoms together, though on another k-mesh.", "The TiO₂ in the mixture lies 8 meV per atom below its usual form, which is in space group P4_2/mnm (COD 9001681).", "No other structure of this formula was found to lie lower.", "The magnetic order is undecided, since the lowest states are too close to rank with confidence.", "Occupations of the d shells' natural orbitals, out of 1 for each spin, with U = 1.7 eV on Mn and 1.4 eV on Ti: Mn1, majority 1.00 × 2, 0.99 × 3 and minority 0.07 × 2, 0.03, 0.02 × 2; Mn2, majority 1.00 × 2, 0.99 × 3 and minority 0.07 × 2, 0.02, 0.01 × 2; Ti1, majority 0.96, 0.20 × 2, 0.10 × 2 and minority 0.19 × 2, 0.09 × 2, 0.06; Ti2, majority 0.27 × 2, 0.17 × 2, 0.16 and minority 0.27 × 2, 0.17 × 2, 0.14. Other sites are left out.", "The electrons with a U may settle in several states, and this is the lowest that a search found in this cell.", "The band gap is direct, at the zone-boundary point k = (0, 0, 1.5). Both edges of the gap belong to the majority spin. The conduction bands are as low at Γ, to within 0.01 eV. Here k is in the reciprocal axes of the conventional cell."]}, "run_times": {"relaxation_and_ground_state": ["The learned potential PET-OMat, first guess at the structure, which DFT may not use (36 atoms): 14 s on 4 vCPUs (AMD EPYC).", "r²SCAN+U single point, 47 runs (spin-polarised): from 10 s (36 atoms, 50 k-points, light settings) to 4.3 min (72 atoms, 64 k-points) on 16 vCPUs (AMD EPYC), summing to 49 min.", "r²SCAN+U single point, 4 runs (36 atoms, 16 k-points, spin-polarised, light settings): 28 to 38 s each on 4 vCPUs, summing to 2.2 min.", "r²SCAN+U search for the lowest filling of the orbitals, 4 runs (36 atoms, 9 k-points, spin-polarised, light settings): 41 s to 10 min each on 4 vCPUs, summing to 22 min.", "r²SCAN+U relaxation, 8 runs (spin-polarised): from 33 s (36 atoms, 3×3×3 k-mesh, 7 steps) to 3.1 min (36 atoms, 98 k-points, 19 steps) on 16 vCPUs (AMD EPYC), summing to 9.6 min.", "r²SCAN+U single point (36 atoms, 3×3×3 k-mesh, spin-polarised): 30 s on 16 vCPUs (AMD EPYC).", "r²SCAN+U single point with band energies, 3 runs (36 atoms, spin-polarised): from 28 s (16 k-points, bands at 14 k-points) to 69 s (128 k-points, bands at 43 k-points) on 16 vCPUs (AMD EPYC), summing to 2.6 min.", "r²SCAN+U+SOC single point with band energies (36 atoms, 16 k-points, bands at 14 k-points): 45 s on 16 vCPUs (AMD EPYC).", "Together these used 18 vCPU-hours."]}}